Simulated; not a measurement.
{"series": "The resistance of the Σ9 (111)/(-1-15)[1-10] asymmetric tilt boundary in cubic conductors", "what_changes": "the conductor, and with it any crystal structure and the boundary's lowest form, such as which element lies on its plane", "about": "These values are gathered from the members' own records, and the series may have further members that aren't given here. A pair of members is compared in the methods that have both. The methods disagree on it if two put it in opposite orders, each by more than any stated margin, and it's otherwise too close to tell if one is within that margin. Signs are counted likewise. A percentage is null where the mean size is within the margin. Agreement between methods doesn't show that they're right.", "quantities": [{"quantity": "the specific resistance at 300 K, in fΩ m²", "methods_and_checks": [{"for": ["Cu (fcc)", "Ag (fcc)", "Al (fcc)", "Mo (bcc)", "Nb (bcc)", "Rh (fcc)"], "about": "Landauer transmission from plane-wave DFT, in r²SCAN, PBEsol and LAK (the meta-GGA of Lebeda, Aschebrock and Kümmel), across one flat, ordered boundary that r²SCAN relaxed from potentials' proposals. The resistance leaves out the perfect crystals' ballistic one. This method missed its lab check. As a share of what measured polycrystals show for each boundary crossed, which is itself uncertain by up to twofold, the median resistance of clean coincidence boundaries was about 90% in Al, 20% in Cu and 20% in Ni. Against less certain measurements it was about 50% in Au and 80% in Mo. Aluminium's coherent twin resisted 9 times as much as in its one measurement, in each of two programs. Earlier studies by this method missed too, as real boundaries in bulk metals resisted more than the calculated ones."}, {"for": ["Al3Sc (L12)", "CoSi2 (fluorite)", "HfN (rock salt)", "NiAl (CsCl type)", "NiSi2 (fluorite)", "RhAl (CsCl type)", "RuAl (CsCl type)", "TiC (rock salt)", "TiN (rock salt)", "ZrN (rock salt)"], "about": "Landauer transmission from plane-wave DFT, in r²SCAN, PBEsol and LAK (the meta-GGA of Lebeda, Aschebrock and Kümmel), across one flat, ordered boundary that r²SCAN relaxed from potentials' proposals. The resistance leaves out the perfect crystals' ballistic one. We found no usable measurement of the resistance of a boundary or fault in such a compound. On elemental metals' clean boundaries this method missed its lab check, as in earlier studies, since real polycrystals resisted up to several times as much."}, {"for": ["Au (fcc)", "Ir (fcc)", "Ta (bcc)", "W (bcc)"], "about": "Landauer transmission from plane-wave DFT, in r²SCAN, PBEsol, LAK (the meta-GGA of Lebeda, Aschebrock and Kümmel) and PBEsol+SOC (with spin–orbit coupling), across one flat, ordered boundary that r²SCAN relaxed from potentials' proposals. The resistance leaves out the perfect crystals' ballistic one. This method missed its lab check. As a share of what measured polycrystals show for each boundary crossed, which is itself uncertain by up to twofold, the median resistance of clean coincidence boundaries was about 90% in Al, 20% in Cu and 20% in Ni. Against less certain measurements it was about 50% in Au and 80% in Mo. Aluminium's coherent twin resisted 9 times as much as in its one measurement, in each of two programs. Earlier studies by this method missed too, as real boundaries in bulk metals resisted more than the calculated ones."}, {"for": ["CoAl (CsCl type)"], "about": "The resistance leaves out the perfect crystals' ballistic one. We found no usable measurement of the resistance of a boundary or fault in such a compound. On elemental metals' clean boundaries this method missed its lab check, as in earlier studies, since real polycrystals resisted up to several times as much."}, {"for": ["IrAl (CsCl type)", "TaC (rock salt)"], "about": "Landauer transmission from plane-wave DFT, in r²SCAN, PBEsol, LAK (the meta-GGA of Lebeda, Aschebrock and Kümmel) and PBEsol+SOC (with spin–orbit coupling), across one flat, ordered boundary that r²SCAN relaxed from potentials' proposals. The resistance leaves out the perfect crystals' ballistic one. We found no usable measurement of the resistance of a boundary or fault in such a compound. On elemental metals' clean boundaries this method missed its lab check, as in earlier studies, since real polycrystals resisted up to several times as much."}, {"for": ["Ni (fcc)"], "about": "The resistance leaves out the perfect crystals' ballistic one. In a magnet each spin's resistance is found alone, and the two are combined in parallel. This method missed its lab check. As a share of what measured polycrystals show for each boundary crossed, which is itself uncertain by up to twofold, the median resistance of clean coincidence boundaries was about 90% in Al, 20% in Cu and 20% in Ni. Against less certain measurements it was about 50% in Au and 80% in Mo. Aluminium's coherent twin resisted 9 times as much as in its one measurement, in each of two programs. Earlier studies by this method missed too, as real boundaries in bulk metals resisted more than the calculated ones."}, {"for": ["Pd (fcc)"], "about": "The resistance leaves out the perfect crystals' ballistic one. This method missed its lab check. As a share of what measured polycrystals show for each boundary crossed, which is itself uncertain by up to twofold, the median resistance of clean coincidence boundaries was about 90% in Al, 20% in Cu and 20% in Ni. Against less certain measurements it was about 50% in Au and 80% in Mo. Aluminium's coherent twin resisted 9 times as much as in its one measurement, in each of two programs. Earlier studies by this method missed too, as real boundaries in bulk metals resisted more than the calculated ones."}, {"for": ["Pt (fcc)"], "about": "The resistance leaves out the perfect crystals' ballistic one. This method missed its lab check. As a share of what measured polycrystals show for each boundary crossed, which is itself uncertain by up to twofold, the median resistance of clean coincidence boundaries was about 90% in Al, 20% in Cu and 20% in Ni. Against less certain measurements it was about 50% in Au and 80% in Mo. Aluminium's coherent twin resisted 9 times as much as in its one measurement, in each of two programs. Earlier studies by this method missed too, as real boundaries in bulk metals resisted more than the calculated ones."}], "members": [{"member": "Cu (fcc)", "note": "A lower candidate was set aside, since its grains had distorted to their middles or its relaxation hadn't ended.", "r²SCAN": 0.143, "PBEsol": 0.144, "LAK": 0.146}, {"member": "Ag (fcc)", "r²SCAN": 0.119, "PBEsol": 0.131, "LAK": 0.113}, {"member": "Al (fcc)", "r²SCAN": 0.312, "PBEsol": 0.288, "LAK": 0.316}, {"member": "Al3Sc (L12)", "r²SCAN": 2.03, "PBEsol": 1.97, "LAK": 2.05}, {"member": "Au (fcc)", "r²SCAN": 0.246, "PBEsol": 0.265, "LAK": 0.226, "PBEsol+SOC": 0.296}, {"member": "CoAl (CsCl type)"}, {"member": "CoSi2 (fluorite)", "r²SCAN": 1.72, "PBEsol": 1.67, "LAK": 1.78}, {"member": "HfN (rock salt)", "note": "Few or none of the search's random starts led straight to this form, so a lower one may well exist. In the transmission's longer slab r²SCAN leaves a force of 0.27 eV/Å on a relaxed atom.", "r²SCAN": 1.85, "PBEsol": 1.82, "LAK": 1.83}, {"member": "Ir (fcc)", "r²SCAN": 0.516, "PBEsol": 0.508, "LAK": 0.536, "PBEsol+SOC": 0.539}, {"member": "IrAl (CsCl type)", "note": "In r²SCAN, PBEsol, LAK and PBEsol+SOC: a crystal's potential in the slab strays from its bulk's by over 0.15 eV somewhere, so the slab may be too short. In the transmission's longer slab r²SCAN leaves a force of 0.23 eV/Å on a relaxed atom.", "r²SCAN": 12.7, "PBEsol": 12.1, "LAK": 14.0, "PBEsol+SOC": 13.6}, {"member": "Mo (bcc)", "r²SCAN": 1.08, "PBEsol": 1.04, "LAK": 1.14}, {"member": "Nb (bcc)", "note": "In the transmission's longer slab r²SCAN leaves a force of 0.12 eV/Å on a relaxed atom.", "r²SCAN": 0.806, "PBEsol": 0.772, "LAK": 0.845}, {"member": "Ni (fcc)"}, {"member": "NiAl (CsCl type)", "r²SCAN": 0.906, "PBEsol": 0.868, "LAK": 0.957}, {"member": "NiSi2 (fluorite)", "note": "Few or none of the search's random starts led straight to this form, so a lower one may well exist.", "r²SCAN": 5.59, "PBEsol": 4.84, "LAK": 6.04}, {"member": "Pd (fcc)"}, {"member": "Pt (fcc)"}, {"member": "Rh (fcc)", "r²SCAN": 0.349, "PBEsol": 0.361, "LAK": 0.334}, {"member": "RhAl (CsCl type)", "note": "In r²SCAN, PBEsol and LAK: a crystal's potential in the slab strays from its bulk's by over 0.15 eV somewhere, so the slab may be too short. In the transmission's longer slab r²SCAN leaves a force of 0.13 eV/Å on a relaxed atom.", "r²SCAN": 6.74, "PBEsol": 6.38, "LAK": 7.38}, {"member": "RuAl (CsCl type)", "note": "In the transmission's longer slab r²SCAN leaves a force of 0.17 eV/Å on a relaxed atom.", "r²SCAN": 1.39, "PBEsol": 1.3, "LAK": 1.51}, {"member": "Ta (bcc)", "note": "The bicrystal in which it was searched was distorted even in its grains' middles, so thicker grains may have another form. In the transmission's longer slab r²SCAN leaves a force of 0.12 eV/Å on a relaxed atom.", "r²SCAN": 1.1, "PBEsol": 1.01, "LAK": 1.24, "PBEsol+SOC": 1.03}, {"member": "TaC (rock salt)", "note": "In r²SCAN and LAK: a crystal's potential in the slab strays from its bulk's by over 0.15 eV somewhere, so the slab may be too short. In the transmission's longer slab r²SCAN leaves a force of 0.34 eV/Å on a relaxed atom.", "r²SCAN": 2.62, "PBEsol": 2.54, "LAK": 2.59, "PBEsol+SOC": 2.5}, {"member": "TiC (rock salt)", "r²SCAN": 19.8, "PBEsol": 19.7, "LAK": 18.9}, {"member": "TiN (rock salt)", "note": "Few or none of the search's random starts led straight to this form, so a lower one may well exist. In the transmission's longer slab r²SCAN leaves a force of 0.24 eV/Å on a relaxed atom.", "r²SCAN": 1.73, "PBEsol": 1.72, "LAK": 1.73}, {"member": "W (bcc)", "r²SCAN": 1.76, "PBEsol": 1.65, "LAK": 1.99, "PBEsol+SOC": 1.83}, {"member": "ZrN (rock salt)", "note": "In the transmission's longer slab r²SCAN leaves a force of 0.25 eV/Å on a relaxed atom.", "r²SCAN": 1.71, "PBEsol": 1.72, "LAK": 1.69}]}]}